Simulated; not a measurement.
{"step": "AlH(MeCp)* → Al(MeCp)* + H*", "abbreviations": {"MeCp": "methylcyclopentadienyl, C6H7"}, "face": "D0₂₃-ZrAl₃(110)", "about": "Part of a network of reactions for the thermal atomic layer deposition of ZrAl3 on itself. The slab was cut from the crystal at rev-vdW-DF2's lattice (a = 4.007, c = 17.296 Å), and is 8.6 Å thick, with its lowest 57% of atoms held and Al outermost. In rev-vdW-DF2 it had the lowest surface energy of 26 endings of 5 low-index faces that aren't polar, each in its smallest cell, at chemical potentials midway between those of the film's equilibria with its two neighbouring solids. In rev-vdW-DF2's tests of this slab with Cl, CO and an adatom, a finer k-mesh than the energies' moved an energy of adsorption by up to 0.03 eV (1.9%), a wider cell (where the site was the same) by 0.01 eV (0.7%), and more held layers by 0.05 eV (3.6%), where the percentages are of those energies' mean size. The film is taken to be this form of the crystal, though it may grow in another, or be amorphous.", "method": "Plane-wave PAW DFT in our DFT code. rev-vdW-DF2 made the structures and vibrations, from starts that learned potentials proposed, and r²SCAN+rVV10, optB88-vdW and RPBE are single points on those structures. optB88-vdW is close kin to rev-vdW-DF2, so their agreement shows little, and RPBE has no dispersion, so it binds large fragments too weakly. A star marks what is adsorbed. Each fragment is alone in its cell on a clean face, where a film that grows is crowded and rough. Energies are electronic, with no zero-point energy unless they say so. The slab is Al66Zr18, with its lowest 48 atoms held, in a cell of 1.47 nm² by 25 Å, with a dipole correction. Its k-mesh is 2×2 shifted for structures and 3×3 shifted for energies, which are extrapolated from a Gaussian smearing of 0.2 eV. Each energy had a search for lower electronic states. rev-vdW-DF2's also tested for a magnet, and the other methods have spin only where it found one. Wavenumbers are with the slab held still, so by the reduced mass the stretch of a bond to one of its atoms is too low, by up to about half where that atom is much the lighter. Reactants and products are each at their lowest found, and apart, from runs that aren't among those timed here. Atoms count as bonded within 1.22 times the sum of their covalent radii plus 0.1 Å, and hollows of different stacking aren't told apart.", "search": "The learned potential PET-MAD began 18 scans and 40 guesses with the bonds half made, and refined the lowest, which it also tried at 24 other places. Another learned potential climbed from 32 copies of the lowest tops. DFT tried 4 of the lowest paths, and a lower one may exist. Moves between sites and conformers are taken to be faster than the step. One calculator jumped between all these structures, which is the likely cause of any warning on its trajectory's energy.", "known_errors": ["Against 15 barriers of small molecules on Ru, Rh, Ir and NiAl, derived from measurements (three are those of functionals that match molecular beams, one of them RPBE), the mean absolute error was 0.41 eV (46% of the mean size) in rev-vdW-DF2, 0.50 (55%) in r²SCAN+rVV10, 0.35 (39%) in optB88-vdW and 0.16 (18%) in RPBE. On average rev-vdW-DF2 put the 7 from the gas 0.56 eV (77%) too low, the 5 splittings on the surface 0.29 eV (31%) too low and the 3 recombinations 0.28 eV (22%) too high. In rev-vdW-DF2, 29 differences between them of over 0.2 eV (0.87 on average) were 58% off, and 86% had the right sign. So rev-vdW-DF2 missed our pass mark (0.2 eV and 25%, with differences under 50% off and 85% right in sign). RPBE met it. Trends between faces are barely tested. No measured case had a halogen, a precursor or a large ligand, or was on Mo or a silicide.", "In all 26 whole reactions that were checked against tabulated enthalpies (of metal halides, carbonyls and RuO₄), all four methods put the way from the gaseous precursor to the film too far uphill, by a mean 1.6 to 1.9 eV a molecule (47% to 57% of the mean size). Their spread doesn't show this error, and how it's shared among the steps is unknown.", "A random 162 steps were searched again on PET-MAD alone, about three times as hard and from another seed. In rev-vdW-DF2 its top was over 0.1 eV lower (about 14% of a typical barrier) in 24, and that much higher in 11. Only 10 of the lower ones were converged saddles that lead to the products, and those were at most 0.5 eV lower.", "As a test of the program alone, VASP made r²SCAN+rVV10 single points on the same structures for 1099 steps of smaller fragments without spin. Its barriers differed from our DFT code's by a mean 0.004 eV (0.6% of their mean size), and by at most 0.03."], "outcome": "The top is a saddle that was converged on DFT's forces, with a negative curvature along its mode. DFT relaxations from its two sides gave the structures before and after it. Those could stop at 0.05 eV/Å, so either may be a shelf and no true minimum.", "top_above_the_reactants_eV": {"rev-vdW-DF2": 0.21, "r²SCAN+rVV10": 0.19, "optB88-vdW": 0.21, "RPBE": 0.09, "range": "0.12 eV, 69% of their mean size (0.02 eV without RPBE)"}, "reaction_energy_eV": {"rev-vdW-DF2": 0.05, "r²SCAN+rVV10": -0.01, "optB88-vdW": 0.08, "RPBE": -0.11, "range": "0.19 eV, of values near zero (0.09 eV without RPBE)", "signs": "differ, but only by RPBE's"}, "rates": {"about": "By transition-state theory, at kT/h over the highest in free energy of the top and the two sides, with no tunnelling, diffusion or count of equivalent paths. Where two fragments meet, a constant is per site, and is to be multiplied by both coverages. The adsorbate's atoms vibrate harmonically on a rigid slab, with imaginary modes and those under 50 cm⁻¹ raised to that, which understates the entropy of what is loosely bound.", "°C": [200, 300, 400], "forward": {"rev-vdW-DF2_zero_point_change_to_the_top_eV": -0.02, "rev-vdW-DF2_prefactor_over_the_top_at_300_°C_per_s": "1.1e+13", "log10_rate_constant_per_s": {"rev-vdW-DF2": [10.9, 11.3, 11.6], "r²SCAN+rVV10": [11.2, 11.5, 11.8], "optB88-vdW": [11.0, 11.4, 11.6], "RPBE": [12.2, 12.4, 12.5], "range": [1.3, 1.1, 0.9], "range_without_RPBE": [0.3, 0.2, 0.2]}}, "backward": {"rev-vdW-DF2_zero_point_change_to_the_top_eV": -0.02, "rev-vdW-DF2_prefactor_over_the_top_at_300_°C_per_s": "8.2e+12", "log10_rate_constant_per_s": {"rev-vdW-DF2": [11.3, 11.6, 11.9], "r²SCAN+rVV10": [11.0, 11.3, 11.6], "optB88-vdW": [11.8, 12.0, 12.2], "RPBE": [10.9, 11.3, 11.6], "range": [0.9, 0.7, 0.6], "range_without_RPBE": [0.8, 0.7, 0.6]}}}, "in_rev-vdW-DF2": {"apart": {"AlH(MeCp)*": "Al to 3 Al and 1 Zr; H to 1 Al", "Al(MeCp)*": "Al to 4 Al and 1 Zr", "H*": "H to 2 Al"}, "along_the_path": {"before": {"eV_against_the_top_on_the_structures_mesh": -0.13, "parting_Al1–H15_Å": 1.82, "bonded": "Al to 3 Al and 1 Zr; H to 1 Al"}, "top": {"eV_against_the_top_on_the_structures_mesh": 0.0, "parting_Al1–H15_Å": 2.45, "bonded": "Al to 4 Al and 1 Zr; H to 1 Al"}, "after": {"eV_against_the_top_on_the_structures_mesh": -0.04, "parting_Al1–H15_Å": 3.1, "bonded": "Al to 4 Al and 1 Zr; H to 1 Al"}}, "at_the_top": {"bonds_to_the_slab_Å": {"Al1–Zr(s)": [2.74], "Al1–Al(s)": [2.88, 2.99, 3.05, 3.06], "H15–Al(s)": [1.64]}, "own_bonds_Å": {"Al1–C6": 2.48, "C2–C6": 1.5, "Al1–C7": 2.19, "C6–C7": 1.43, "Al1–C9": 2.16, "C7–C9": 1.44, "Al1–C11": 2.4, "C9–C11": 1.42, "C6–C13": 1.42, "C11–C13": 1.42}, "bader_charge_e": -0.67, "bader_charges_e": {"Al1": 0.84, "C2": 0.02, "C6": -0.11, "C7": -0.31, "C9": -0.3, "C11": -0.16, "C13": -0.16}, "work_function_eV": {"clean": 4.21, "with_it": 3.85}, "d_band_centre_of_the_bonded_atoms_when_clean_eV": 1.24, "largest_move_of_a_slab_atom_Å": 0.18, "wavenumbers_cm-1": "121i 35 41 49 100 112 118 160 179 293 319 369 442 459 588 604 623 768 780 821 843 870 923 960 1006 1011 1036 1055 1211 1221 1331 1354 1367 1388 1424 1445 1474 1645 2926 2981 3007 3103 3124 3131 3145", "structure_Å": "Al1 0.00 0.00 1.28; C2 -2.80 1.35 3.08; H3 -3.11 1.70 4.08; H4 -3.37 0.45 2.85; H5 -3.09 2.13 2.36; C6 -1.32 1.10 3.06; C7 -0.67 -0.13 3.36; H8 -1.16 -1.06 3.64; C9 0.75 0.09 3.30; H10 1.52 -0.65 3.52; C11 0.96 1.45 2.94; H12 1.92 1.92 2.76; C13 -0.31 2.06 2.79; H14 -0.49 3.10 2.52; H15 0.31 -2.38 1.76; Zr(s) 0.10 -0.07 -1.46; Al(s) 2.65 -0.54 -0.01; Al(s) 0.64 -2.58 0.17; Al(s) -2.55 0.45 -0.35; Al(s) -0.49 2.54 -0.34"}}, "run_times": ["a search for a fragment's poses with the learned potential PET-MAD (99 atoms): 879 s on 16 vCPUs (Intel Xeon).", "a search for a step's saddles with the learned potential PET-MAD (99 atoms): 2,351 s on 16 vCPUs (Intel Xeon).", "rev-vdW-DF2 search for a saddle and its ends in our DFT code, with the learned potential PET-MAD choosing the steps, 2 runs (99 atoms): 498 to 824 s each on 16 vCPUs (AMD EPYC, Intel Xeon).", "rev-vdW-DF2 relaxation of a slab in our DFT code (84 atoms): 34 s on 16 vCPUs (Intel Xeon).", "rev-vdW-DF2 single point on a slab in our DFT code, with a search for lower electronic states, 3 runs (84 to 99 atoms): 63 to 538 s each on 16 vCPUs (AMD EPYC, Intel Xeon).", "r²SCAN+rVV10 single point on a slab in our DFT code, with a search for lower electronic states, 2 runs (84 to 99 atoms): 99 to 283 s each on 16 vCPUs (AMD EPYC, Intel Xeon).", "optB88-vdW single point on a slab in our DFT code, with a search for lower electronic states, 2 runs (84 to 99 atoms): 39 to 56 s each on 16 vCPUs (AMD EPYC).", "RPBE single point on a slab in our DFT code, with a search for lower electronic states, 2 runs (84 to 99 atoms): 24 to 31 s each on 16 vCPUs (AMD EPYC).", "searches for saddles and their ends with a learned potential, and not DFT (99 atoms): 44 s on one shared H100.", "rev-vdW-DF2 force constants of an adsorbate by finite differences in our DFT code, 3 runs (99 atoms): 387 to 1,064 s each on 16 vCPUs (AMD EPYC, Intel Xeon)."]}